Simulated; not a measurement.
{"material": "amorphous Hf₀.₉In₀.₁O₁.₉₅ on Si", "family": "amorphous insulators on silicon, germanium and other cubic channels", "design": {"channel": "Si", "host": "Hf", "guest": "In", "share": 0.1, "nitrogen": 0}, "what": "one cell of amorphous Hf₀.₉In₀.₁O₁.₉₅", "formula": "Hf32In4O70", "method": "Quenched from the melt with the learned potential PET-MAD, which also gave the vibrations, and relaxed with its cell in r²SCAN (our DFT code). The gap with vibrations is from one snapshot, so its difference from the gap at rest is noisy. A gap is at Γ. It passes over one filled level for every 20 anions, and up to as many empty ones that are spread over fewer than ten atoms. The optical permittivity is from r²SCAN in VASP.", "check_against_measurements": {"summary": "This method failed its check, against internal photoemission from one group on 12 channels and photoemission from seven groups on silicon. Between channels, a change in the insulator's conduction edge over the channel's valence edge was 0.68 eV off (root mean square), where 0.5 was allowed and predicting no change gives 0.70. A change of insulator was 0.69 eV off for electrons, against 0.64, and 0.87 for holes, against 0.92. Without silica, both were about twice as far off as predicting no change. Against internal photoemission, the conduction edges of insulators other than silica lay 0.5 eV too low on silicon, on average, and 0.5 eV too high on germanium. Barriers for holes were 0.7 eV too high on average, and Al₂O₃'s and HfO₂'s on silicon 0.9 to 2.3 eV too high. Nine of the alloy channels weren't compared, SiGe among them. The channel's gap, which the barrier for electrons subtracts, is unchecked, as are the density, the permittivity and the bonds.", "properties": {}}, "caveats": ["By our own rule, a cell is partly crystallised if its cations' strongest Bragg peak is over half a perfect crystal's. Glassy ones have 0.15 to 0.4 of it, and some lie between.", "The hybrid's gaps of these glasses can miss those of real films by about 2 eV either way. Silica's is 9.9 eV against a measured 8.9 (Afanas'ev and Stesmans, 2000)."], "quench_ps": 13.8, "partly_crystallised": false, "density_g_cm3": 8.58, "optical_permittivity_zz": 4.059, "gap_ev": {"r2scan": 4.125, "hse06": 5.188, "dielectric_dependent_pbe0": 5.904, "dielectric_dependent_pbe0_with_vibrations": 5.729}, "cations": {"Hf": {"anions_around": 6.438, "median_bond_angstrom": 2.107}, "In": {"anions_around": 5.25, "median_bond_angstrom": 2.116}}, "largest_force_left_ev_angstrom": 0.06, "structure_from_learned_potential": {"lattice_angstrom": [[11.228, 0.0, 0.0], [0.0, 11.228, 0.0], [0.0, 0.0, 11.228]], "sites_fractional": [["O", 0.4206, 0.6567, 0.6592], ["In", 0.9055, 0.9683, 0.5918], ["O", 0.8428, 0.6283, 0.6758], ["O", 0.4292, 0.7535, 0.0668], ["Hf", 0.264, 0.5725, 0.7005], ["Hf", 0.5444, 0.6527, 0.787], ["Hf", 0.0339, 0.2936, 0.6454], ["Hf", 0.608, 0.2004, 0.8361], ["Hf", 0.8136, 0.0071, 0.9082], ["Hf", 0.7683, 0.4672, 0.7144], ["O", 0.7214, 0.0166, 0.0744], ["O", 0.3074, 0.5689, 0.4856], ["O", 0.9522, 0.0913, 0.9782], ["O", 0.9106, 0.7935, 0.5341], ["O", 0.7431, 0.8363, 0.9412], ["O", 0.4305, 0.9812, 0.0175], ["O", 0.2916, 0.2656, 0.9738], ["Hf", 0.9409, 0.2849, 0.9555], ["O", 0.5717, 0.2103, 0.0177], ["O", 0.0452, 0.6574, 0.1648], ["O", 0.2059, 0.2012, 0.6792], ["O", 0.7905, 0.1831, 0.8587], ["O", 0.7807, 0.7834, 0.3487], ["Hf", 0.0921, 0.6048, 0.9813], ["O", 0.6279, 0.0175, 0.8581], ["O", 0.8816, 0.3811, 0.6136], ["O", 0.6192, 0.5846, 0.098], ["O", 0.6358, 0.3181, 0.2613], ["O", 0.1509, 0.82, 0.347], ["O", 0.0763, 0.249, 0.0831], ["O", 0.7475, 0.5705, 0.4375], ["O", 0.0947, 0.2795, 0.4654], ["Hf", 0.1045, 0.8281, 0.1801], ["Hf", 0.8361, 0.7211, 0.8341], ["Hf", 0.7046, 0.1909, 0.1484], ["O", 0.414, 0.9365, 0.656], ["O", 0.457, 0.5474, 0.9002], ["O", 0.597, 0.126, 0.6521], ["O", 0.4057, 0.411, 0.1577], ["Hf", 0.266, 0.3147, 0.8038], ["O", 0.8675, 0.1394, 0.2189], ["Hf", 0.4907, 0.5832, 0.5022], ["O", 0.5776, 0.726, 0.4445], ["O", 0.2615, 0.7219, 0.8201], ["O", 0.9082, 0.9043, 0.7814], ["O", 0.6268, 0.3446, 0.7228], ["O", 0.3536, 0.2018, 0.2373], ["Hf", 0.7731, 0.5126, 0.0258], ["Hf", 0.5834, 0.8772, 0.0216], ["O", 0.3217, 0.3366, 0.4302], ["In", 0.3976, 0.1507, 0.0657], ["Hf", 0.4349, 0.5719, 0.0697], ["Hf", 0.0368, 0.087, 0.1381], ["O", 0.5175, 0.544, 0.3141], ["O", 0.5059, 0.1951, 0.4505], ["Hf", 0.1791, 0.4543, 0.4475], ["Hf", 0.0704, 0.7442, 0.4793], ["O", 0.6434, 0.8201, 0.1805], ["Hf", 0.9349, 0.1876, 0.3974], ["O", 0.8839, 0.644, 0.9936], ["O", 0.6742, 0.7805, 0.7143], ["Hf", 0.9863, 0.5066, 0.239], ["In", 0.2194, 0.3742, 0.1067], ["O", 0.0971, 0.9164, 0.6057], ["O", 0.9072, 0.3611, 0.3343], ["O", 0.1435, 0.4163, 0.27], ["Hf", 0.4648, 0.3514, 0.316], ["Hf", 0.7832, 0.9359, 0.2541], ["O", 0.3685, 0.4126, 0.6799], ["O", 0.1668, 0.7755, 0.0163], ["Hf", 0.3181, 0.8461, 0.9437], ["O", 0.7007, 0.5885, 0.8647], ["O", 0.2486, 0.555, 0.0642], ["Hf", 0.1151, 0.8201, 0.7587], ["Hf", 0.74, 0.724, 0.542], ["O", 0.6244, 0.5725, 0.636], ["Hf", 0.4896, 0.2873, 0.6113], ["Hf", 0.6549, 0.0953, 0.4651], ["Hf", 0.574, 0.9376, 0.7031], ["O", 0.7584, 0.2384, 0.4583], ["O", 0.0191, 0.6932, 0.8346], ["O", 0.7935, 0.3262, 0.07], ["O", 0.4984, 0.8168, 0.8599], ["Hf", 0.6621, 0.6609, 0.2749], ["O", 0.0032, 0.457, 0.057], ["O", 0.1516, 0.6952, 0.6264], ["Hf", 0.2356, 0.1794, 0.376], ["O", 0.4314, 0.2193, 0.7836], ["O", 0.1792, 0.9836, 0.1202], ["O", 0.0605, 0.2923, 0.8242], ["O", 0.1373, 0.4461, 0.6222], ["Hf", 0.7421, 0.4039, 0.3829], ["O", 0.6926, 0.9365, 0.5585], ["O", 0.5566, 0.4082, 0.4839], ["O", 0.8005, 0.5349, 0.2201], ["O", 0.2176, 0.9513, 0.8292], ["O", 0.2846, 0.0564, 0.4716], ["O", 0.0796, 0.1131, 0.313], ["O", 0.8454, 0.0213, 0.412], ["In", 0.2567, 0.0259, 0.6477], ["O", 0.9542, 0.1427, 0.5814], ["O", 0.8469, 0.4224, 0.8708], ["O", 0.9487, 0.9142, 0.1742], ["O", 0.0451, 0.5814, 0.4049], ["O", 0.1987, 0.4863, 0.848], ["O", 0.6478, 0.0624, 0.2873]]}, "structure_after_r2scan": {"lattice_angstrom": [[10.991, 0.014, 0.12], [0.014, 11.357, 0.019], [0.12, 0.019, 11.306]], "sites_fractional": [["O", 0.418, 0.6547, 0.6597], ["In", 0.9047, 0.9666, 0.5861], ["O", 0.8468, 0.6261, 0.6755], ["O", 0.4248, 0.7566, 0.0645], ["Hf", 0.2585, 0.5716, 0.7048], ["Hf", 0.5423, 0.6552, 0.7851], ["Hf", 0.0338, 0.2891, 0.6436], ["Hf", 0.61, 0.198, 0.8367], ["Hf", 0.8174, 0.0055, 0.9095], ["Hf", 0.77, 0.4664, 0.7173], ["O", 0.7217, 0.0141, 0.0757], ["O", 0.3071, 0.568, 0.4836], ["O", 0.956, 0.0894, 0.9792], ["O", 0.9143, 0.7928, 0.5298], ["O", 0.744, 0.836, 0.9412], ["O", 0.4306, 0.9823, 0.0131], ["O", 0.2937, 0.2721, 0.9754], ["Hf", 0.9397, 0.2816, 0.9553], ["O", 0.5703, 0.2066, 0.0178], ["O", 0.0392, 0.6626, 0.1676], ["O", 0.2147, 0.2039, 0.6726], ["O", 0.796, 0.1817, 0.8611], ["O", 0.7837, 0.782, 0.3463], ["Hf", 0.0857, 0.6082, 0.9824], ["O", 0.6328, 0.0176, 0.8575], ["O", 0.8801, 0.3772, 0.6137], ["O", 0.6166, 0.5893, 0.0976], ["O", 0.6346, 0.3133, 0.2629], ["O", 0.1586, 0.8171, 0.342], ["O", 0.0755, 0.2499, 0.0806], ["O", 0.7554, 0.5682, 0.4387], ["O", 0.0937, 0.2801, 0.4649], ["Hf", 0.1066, 0.8285, 0.179], ["Hf", 0.8343, 0.7194, 0.8328], ["Hf", 0.7019, 0.188, 0.1495], ["O", 0.4175, 0.9389, 0.6536], ["O", 0.4524, 0.5513, 0.8987], ["O", 0.6012, 0.1258, 0.6559], ["O", 0.4039, 0.4209, 0.1595], ["Hf", 0.2628, 0.3149, 0.8058], ["O", 0.8676, 0.1411, 0.2175], ["Hf", 0.4922, 0.5785, 0.5063], ["O", 0.5793, 0.7203, 0.4464], ["O", 0.2602, 0.7239, 0.8202], ["O", 0.9122, 0.9026, 0.7795], ["O", 0.6295, 0.3426, 0.7267], ["O", 0.3579, 0.206, 0.2365], ["Hf", 0.7734, 0.5108, 0.0271], ["Hf", 0.5819, 0.8754, 0.024], ["O", 0.3209, 0.3388, 0.4293], ["In", 0.3911, 0.1481, 0.0649], ["Hf", 0.4307, 0.5775, 0.0658], ["Hf", 0.0407, 0.0879, 0.1369], ["O", 0.527, 0.5375, 0.32], ["O", 0.4995, 0.1923, 0.4602], ["Hf", 0.1761, 0.4555, 0.4491], ["Hf", 0.0792, 0.7447, 0.4781], ["O", 0.6415, 0.8195, 0.1823], ["Hf", 0.9343, 0.1898, 0.3948], ["O", 0.8824, 0.6436, 0.9936], ["O", 0.6763, 0.7781, 0.7122], ["Hf", 0.9848, 0.5117, 0.2434], ["In", 0.2154, 0.3794, 0.1063], ["O", 0.0999, 0.9137, 0.6008], ["O", 0.9067, 0.3626, 0.3354], ["O", 0.1434, 0.4209, 0.2713], ["Hf", 0.4625, 0.3568, 0.3121], ["Hf", 0.781, 0.9352, 0.255], ["O", 0.3681, 0.4136, 0.6834], ["O", 0.1607, 0.7775, 0.0135], ["Hf", 0.314, 0.8502, 0.9405], ["O", 0.6993, 0.5879, 0.8652], ["O", 0.2432, 0.5594, 0.0653], ["Hf", 0.1126, 0.8216, 0.7555], ["Hf", 0.7448, 0.7178, 0.5405], ["O", 0.6255, 0.5695, 0.6382], ["Hf", 0.4895, 0.286, 0.6163], ["Hf", 0.6515, 0.0945, 0.4673], ["Hf", 0.5774, 0.9373, 0.7062], ["O", 0.7553, 0.2366, 0.4565], ["O", 0.0189, 0.6928, 0.8331], ["O", 0.7899, 0.3246, 0.069], ["O", 0.4988, 0.819, 0.8586], ["Hf", 0.6637, 0.6619, 0.2751], ["O", 0.9992, 0.4599, 0.0629], ["O", 0.1509, 0.6942, 0.6275], ["Hf", 0.2401, 0.1802, 0.379], ["O", 0.4306, 0.2193, 0.7873], ["O", 0.1858, 0.9833, 0.1143], ["O", 0.0627, 0.2872, 0.8214], ["O", 0.1351, 0.4437, 0.6241], ["Hf", 0.7369, 0.4037, 0.3851], ["O", 0.6956, 0.9373, 0.5602], ["O", 0.5589, 0.4047, 0.4879], ["O", 0.7963, 0.5333, 0.2194], ["O", 0.2146, 0.9524, 0.8252], ["O", 0.2805, 0.0501, 0.4666], ["O", 0.0849, 0.1203, 0.3076], ["O", 0.8473, 0.0217, 0.4085], ["In", 0.257, 0.0273, 0.6438], ["O", 0.9548, 0.1401, 0.5778], ["O", 0.8499, 0.4222, 0.8717], ["O", 0.951, 0.9181, 0.1756], ["O", 0.0454, 0.5844, 0.4071], ["O", 0.192, 0.4866, 0.8516], ["O", 0.6444, 0.0612, 0.2903]]}, "run_times": ["r²SCAN and HSE06 on the channel's crystal in our DFT code (8 atoms): 26 s on 16 vCPUs (Intel Xeon).", "melt, quench and vibrations of the glass with PET-MAD, 6 runs (106 atoms): 1,585 to 1,782 s each on 4 vCPUs (AMD EPYC, Intel Xeon).", "r²SCAN relaxation of the glass in our DFT code, 6 runs (106 atoms): 212 to 595 s each on 16 vCPUs (AMD EPYC).", "levels of the glass in our DFT code, once with HSE06 and twice with dielectric-dependent PBE0, 6 runs (106 atoms): 540 to 1,050 s each on 16 vCPUs (AMD EPYC).", "melt and quench of the insulator on the channel with PET-MAD, 10 runs (216 atoms): 1,036 to 1,395 s each on 16 vCPUs (AMD EPYC).", "r²SCAN relaxation of the stack in our DFT code, 10 runs (216 atoms): 170 to 409 s each on 16 vCPUs (AMD EPYC, Intel Xeon)."]}